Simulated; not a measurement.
{"material": "I4/mmm In(101) on R-3m PtCoO₂(0001)", "family": "joints between two conductors", "design": {"substrate": "PtCoO2", "film": "In", "fit": 1}, "method": "One abrupt interface between two stoichiometric slabs in vacuum, at 0 K, with the film strained to the substrate. Indices are on the axes of each space group's standard setting. Each crystal was relaxed beforehand in r²SCAN+rVV10 in VASP. The learned potential PET-MAD ranked its faces and endings, and with D3 chose the arrangement, and but for magnetic metals and some other magnets set the film's thinning and inner displacements and each slab's far face, which DFT holds as they are. r²SCAN+rVV10 in our DFT code (PAW, 480 eV, dipole correction) relaxed up to 6 Å on each side of the interface, and the same atoms of each slab alone, for up to three pairs of endings. The values are those of the pair with the highest work of separation less the cost of its two cuts, which is the potential's less what the bare slabs gain in DFT.", "check_against_measurements": {"summary": "The works were compared with published values for 30 pairs. The 6 pairs of solid elements, whose values rest on estimated surface energies, were 0.27 J/m² off (root mean square), but the 24 of a metal on a carbide, nitride or boride, mostly measured as liquid drops and then raised by 28% (the median by which the solid metals' calculated surface energies exceed their liquids' measured surface tensions), were 1.3 J/m² too high on average, and their differences hardly beat predicting none (1.15 against 1.26 J/m²). The work functions of 41 faces, nearly all of elements, were 0.31 eV off, and 0.11 eV too low on average. Works between other compounds, and the distance, are unchecked. About a fifth of the library was added after this comparison: most of its magnets, ordered alloys and semimetals, every crystal of over 24 atoms, and those with Pr, Nd or a noble gas.", "properties": {"work of separation": {"bar": "missed, with an error in a change of 1.18 J/m², against a bar of 0.45 and 1.44 for predicting no change", "least_change_taken_as_resolved": "1.45 J/m²"}, "contact potential": {"bar": "missed, with an error in a change of 0.41 eV, against a bar of 0.30 and 0.82 for predicting no change", "least_change_taken_as_resolved": "0.45 eV"}}}, "warnings": ["Nothing tests how far the two crystals would react in time, or whether this interface could be grown. Other faces, endings or oxygen contents can give very different values."], "caution": "Some of these results are doubtful; see the notes after them.", "substrate": {"formula": "PtCoO2", "space_group": "R-3m", "face": "(0001)", "cells_in_the_ending": 1, "outer_planes_before_relaxing": "Pt, O at 2.0 Å, Co at 3.0 Å", "on_the_relaxed_bare_face": "each element's outermost atom lies at a depth of 0.0 Å for Pt, 2.0 Å for O and 3.0 Å for Co", "bare_work_function_eV": 5.27}, "film": {"formula": "In", "space_group": "I4/mmm", "face": "(101)", "cells_in_the_ending": 1, "outer_planes_before_relaxing": "In, In at 2.7 Å", "note": "The lattice lengths are the unstrained crystal's, and the bare levels the strained film's.", "bare_work_function_eV": 3.98}, "fit": "3 cells of In(101) on 4 of PtCoO₂(0001), with [13-1] along [1-210], in 27.5 Å² and 47 atoms; the film is strained by −1.7% and −2.3% in the plane and +3.4% along its normal", "values": {"work_of_separation_J_per_m2": 4.33, "shortest_distance_across_A": 2.54, "contact_potential_eV": -1.29}, "standard_errors": {}, "definitions": {"work_of_separation_J_per_m2": "The energy to part the interface into two relaxed slabs, with the film still strained.", "shortest_distance_across_A": "The shortest distance between an atom of the substrate and one of the film.", "contact_potential_eV": "The film's work function less the substrate's, on the bare faces that join."}, "search": ["the learned potential PET-MAD, with D3's dispersion, relaxed 32 placings of 2 pairs of endings, and has a work of separation of 3.88 J/m² for this one", "PtCoO₂ ends, before relaxing and in one cell of its face, in Pt, O at 2.0 Å, Co at 3.0 Å"], "other_endings": [], "bonding": "shortest distance across 2.54 Å (In–Pt, the film's atom first); contacts within 1.17 times their covalent radii and 0.7 Å of both atoms' shortest: In–Pt 25.5 per nm² at 2.54–2.71 Å", "structure": {"cell_A": [[5.631, 0.0, 0.0], [-2.815, 4.876, 0.0], [0.0, 0.0, 38.4]], "symbols": "O Co O Pt O Co O Pt O Co O Pt O Co O Pt O Co O Pt O Co O Pt O Co O Pt O Co O Pt In In In In In In In In In In In In In In In", "substrate_atoms": 32, "positions_from_the_learned_potential_A": [[1.41, 0.81, 7.54], [0.0, 1.62, 8.41], [-1.41, 2.44, 9.41], [4.22, 2.44, 11.38], [-1.41, 2.44, 13.38], [1.41, 0.81, 14.34], [-0.0, 1.63, 15.29], [-0.01, 1.63, 17.42], [0.0, 3.25, 7.54], [-1.41, 4.06, 8.41], [-2.81, 4.87, 9.41], [2.82, 4.88, 11.38], [-0.0, 0.0, 13.38], [-0.0, 3.25, 14.34], [-1.41, 4.07, 15.29], [-1.41, 4.07, 17.45], [4.23, 0.81, 7.54], [2.82, 1.62, 8.41], [1.41, 2.44, 9.41], [1.41, 2.44, 11.38], [1.41, 2.44, 13.38], [4.22, 0.82, 14.34], [2.81, 1.63, 15.29], [2.81, 1.63, 17.45], [2.82, 3.25, 7.54], [1.41, 4.06, 8.41], [0.0, 4.87, 9.41], [-0.0, 4.88, 11.38], [2.81, 0.0, 13.38], [2.81, 3.25, 14.34], [1.41, 4.07, 15.29], [1.4, 4.06, 17.45], [0.17, 1.67, 30.86], [3.91, 1.67, 28.09], [4.84, 0.07, 25.35], [0.03, 1.64, 22.8], [2.81, 3.26, 19.6], [2.98, 3.29, 30.86], [1.1, 3.3, 28.09], [2.02, 1.7, 25.35], [2.83, 3.27, 22.53], [2.81, 0.01, 19.6], [2.98, 0.04, 30.86], [1.1, 0.05, 28.09], [-0.79, 3.32, 25.35], [2.83, 0.01, 22.54], [-0.0, 1.64, 19.95]], "relaxed_positions_A": [[1.41, 0.81, 7.54], [0.0, 1.62, 8.41], [-1.41, 2.44, 9.41], [4.22, 2.44, 11.38], [-1.41, 2.44, 13.38], [1.41, 0.81, 14.35], [-0.0, 1.63, 15.3], [-0.0, 1.63, 17.44], [0.0, 3.25, 7.54], [-1.41, 4.06, 8.41], [-2.81, 4.87, 9.41], [2.82, 4.88, 11.38], [-0.0, 0.0, 13.38], [-0.0, 3.25, 14.35], [-1.41, 4.07, 15.31], [-1.41, 4.07, 17.46], [4.23, 0.81, 7.54], [2.82, 1.62, 8.41], [1.41, 2.44, 9.41], [1.41, 2.44, 11.38], [1.41, 2.44, 13.38], [4.22, 0.81, 14.35], [2.81, 1.63, 15.31], [2.82, 1.63, 17.47], [2.82, 3.25, 7.54], [1.41, 4.06, 8.41], [0.0, 4.87, 9.41], [-0.0, 4.88, 11.38], [2.81, 0.0, 13.38], [2.81, 3.25, 14.35], [1.4, 4.07, 15.31], [1.4, 4.07, 17.46], [0.2, 1.62, 30.97], [3.94, 1.62, 28.2], [4.87, 0.02, 25.46], [-0.0, 1.62, 22.84], [2.82, 3.26, 19.63], [3.02, 3.24, 30.97], [1.13, 3.25, 28.2], [2.05, 1.65, 25.46], [2.81, 3.25, 22.58], [2.81, 0.01, 19.62], [3.02, -0.01, 30.97], [1.13, -0.0, 28.2], [-0.76, 3.27, 25.46], [2.81, -0.0, 22.58], [0.01, 1.64, 19.98]], "largest_force_eV_per_A": 0.015}, "notes_on_the_results": {"warnings": ["The joined cell has rearranged, moving an atom of In in In by 1.7 Å, and another search could end elsewhere.", "The calculated cell of In differs in shape from its measured one by over 5%, so the fit and the strains may not be the real crystal's."]}, "run_times": ["structure search with the learned potential PET-MAD and D3 (47 atoms): 97 s on 16 vCPUs (AMD EPYC).", "r²SCAN+rVV10 relaxation of a slab in our DFT code, 3 runs (15 to 47 atoms): 34 to 108 s each on 16 vCPUs (AMD EPYC, Intel Xeon).", "r²SCAN+rVV10 single point of a slab in our DFT code, 3 runs (15 to 47 atoms): 23 to 134 s each on 16 vCPUs (AMD EPYC, Intel Xeon)."]}